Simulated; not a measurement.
{"formula": "SrNiC2", "space_group": "Amm2", "property": "spin–orbit splittings at the band edges", "method": {"name": "r²SCAN with spin–orbit coupling", "program": "dft", "known_error": "In our tests on 11 semiconductors with no atom heavier than tellurium, r²SCAN's split-off energies were typically 5% under the measured ones (in Carrier and Wei, arXiv:cond-mat/0403409), while its gaps are usually too narrow, and its spin splittings have had only one test against measurement (Sakano et al., arXiv:1205.3005)."}, "notes": ["The bands, and so the gap, were made self-consistent with spin–orbit coupling, with no atom moved.", "Coordinates of k are in the reciprocal axes of the conventional cell.", "The remaining notes are on the crystal's structure and ground state.", "In an intermetallic compound, boride, carbide or silicide of a transition metal, the gap in r²SCAN can be too wide as well as too narrow."], "caution": "Some of these results are doubtful; see the notes after them.", "structure": {"cell": {"a": 4.01, "b": 4.573, "c": 6.119}, "sites": [["Sr", "2a", 0, 0, 0], ["Ni", "2b", 0.5, 0, 0.3805], ["C", "4e", 0.5, 0.1452, 0.6871]], "relaxed_in": "r²SCAN", "starting_structure": "a calculated one from the Alexandria database"}, "values": {"r²SCAN_gap_without_the_coupling_eV": 0.18, "r²SCAN_gap_with_the_coupling_eV": 0.13, "valence_top_at": "near k = (0.5, 0.13, 0.01)", "conduction_bottom_at": "zone-boundary point k = (0.5, 0.5, 0.5)", "valence_spin_splitting_meV": 120, "valence_spin_splitting_coefficient_α_eV_Å": 0.63, "conduction_spin_splitting_meV": 0, "conduction_spin_splitting_coefficient_α_eV_Å": 0.07}, "ground_state": {"method": "r²SCAN", "program": "dft", "energy_above_hull_meV_per_atom": 0, "magnetic_order": "none"}, "notes_on_the_results": {"notes": ["r²SCAN's gap with the coupling, 0.13 eV, is well under HSE06's with spin–orbit coupling, 0.56, which can make the spin splittings many times too large.", "Without the coupling, neither edge is a threefold level that lies clear of the other bands, so no split-off energy is given.", "Spins at the valence edge: the band's two branches lie 115 meV apart. The edge lies 0.184 Å⁻¹ from the zone-boundary point k = (0.5, 0, 0), where time reversal makes them meet, and 75 meV higher than the band there. Near that point they part by 2αk, with a linear coefficient α of 0.63 eV Å along [0 1 0] and next to nothing across it. The spins keep mostly to one axis, along [1 0 0]. Their component along it makes up 100% of their squared length, with each direction of k weighted by its splitting squared. By the same measure, Rashba's pattern makes up 53%.", "Spins at the conduction edge: the band's two branches lie within 1 meV of each other. Near the zone-boundary point k = (0.5, 0.5, 0.5) they part by 2αk, with a linear coefficient α of 0.07 eV Å across [0 1 0] and next to nothing along it. The spins mix Rashba's pattern with Dresselhaus's. Their component along any one axis makes up at most 53% of their squared length, with each direction of k weighted by its splitting squared. By the same measure, Rashba's pattern makes up 35%."]}, "run_times": {"this_property": ["r²SCAN+SOC single point with band energies (4 atoms, 288 k-points, with a search for the band edges over many further k-points): 22 s on 4 vCPUs (AMD EPYC)."]}}